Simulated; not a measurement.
{"property": "how strain changes a hop's barrier", "host": "zinc-blende AlAs", "formula": "AlAs", "defect": "Ga on a site of Al paired with a vacancy of Al", "symbol": "Ga_Al–v_Al", "method": "Plane-wave PAW DFT, in a supercell of 256 sites with one k-point away from Γ, Gaussian smearing of 0.01 eV and no symmetry, at 0 K and without vibrations, dispersion or spin–orbit coupling. The starts are the lowest form and the highest saddle of the lowest path for long-range travel that a search with elastic bands had found in r²SCAN, without strain and with an older build. That path keeps the vacancy within 5.6 Å of the guest. r²SCAN relaxed the atoms to 0.005 eV/Å without strain, and to 0.01 at each strain of the series. The saddle, to twice those forces, came from a minimum-mode search that tested its curvature and order once but not its ends, and was mostly followed by relaxations across that mode and our own Newton steps along it. HSE06 and PBEsol each moved the atoms again, without strain. Each method has its own lattice and elastic constants, and its cutoff's middle is 450 eV in r²SCAN, 390 eV in HSE06 and 390 eV in PBEsol. Each relaxed cell was searched for lower electronic states. A strained one starts from the unstrained structure and magnetic order, so another form may come lower under strain. Dipoles come from the stress less the perfect supercell's, averaged over the defect's own symmetry. Charged formation energies have Kumagai and Oba's correction, with r²SCAN's static permittivity and its slope in the strain. Their dipoles take the band edge's own slope, in place of the program's estimated offset. A barrier is a plain difference of energies.", "known_error": "This kind missed its check against measurements. The main methods missed five measured migration volumes, all small, by 93% of their mean size on average. Only one was in a host with a gap, germanium, where r²SCAN has the right sign but over twice the size. No saddle's anisotropy was checked. A migration volume can depend on the supercell's size, mostly in oxides and Ge. In r²SCAN a larger supercell changed 13 of 77 migration volumes by over 10% and 0.5 Å³, with a median of 19% among those. Ten of them were among the 32 in oxides, and two among the five in Ge.", "definitions": "Strain and stress are positive in tension. The conventional cell's a lies along x and its b in the plane of x and y, and tensors are listed as xx, yy, zz, yz, xz and xy. The elastic dipole is minus the formation energy's slope in the strain, with the atoms' chemical potentials fixed. The relaxation volume is that energy's slope in the pressure, where 1 Å³ is 6.24 meV/GPa. It's the crystal's change of volume at a fixed number of sites. An atom's listed neighbours are only its nearest, and may leave out bonds that are over about a tenth longer. So these volumes and the series leave out the new site that a vacancy's atom may take elsewhere, which its formation volume and enthalpy would include. A charged defect's values depend on where its electrons go, and have the Fermi level tied to the valence band's top unless they name the conduction band. Where a strain splits either edge, dipoles and slopes take its mean. The barrier is the saddle's energy over the lowest form's, which needn't lie beside it, and leaves out the defect's formation. The migration dipole is the saddle's less the mean over the lowest form's orientations, and a positive migration volume means that pressure raises the barrier. Under biaxial strain the crystal is a film on the named plane with a free face, and under uniaxial stress a bar along the named direction with free sides, both by linear elasticity. Slopes are for the printed orientation under each equivalent plane or direction. The series takes at each sign the one that lowers the energy most, as if the defect could turn, and does so for the form and the saddle separately, so it gives the easiest copy of this hop, which needn't be enough for long-range travel. The barrier's slopes hold only while a strain splits the lowest form's orientations by less than kT.", "notes": ["Another saddle on the path lay within 0.15 eV of this one, and could become the highest under strain.", "This charge needn't be the stable one at a given Fermi level."], "host_crystal": {"space_group": "F-43m", "a_b_c_Å": {"r²SCAN": [5.679, 5.679, 5.679], "HSE06": [5.683, 5.683, 5.683], "PBEsol": [5.674, 5.674, 5.674]}, "volume_per_atom_Å3": {"r²SCAN": 22.89, "HSE06": 22.94, "PBEsol": 22.84}, "bulk_modulus_GPa": {"r²SCAN": 76, "HSE06": 76, "PBEsol": 72}, "elastic_constants_in_r²SCAN_GPa": {"C11": 116, "C12": 55, "C44": 58}, "band_gap_eV": {"r²SCAN": 1.81, "HSE06": 2.09, "PBEsol": 1.34}, "gap_under_pressure_meV_per_GPa": {"r²SCAN": -19.6, "HSE06": -21.4, "PBEsol": -23.3}}, "lowest_form": {"charge": -3, "net_spin_μB": 0, "structure_in_r²SCAN": {"point_group_within_0.04_Å": "m", "in_words": "One Ga has 4 As at 2.41 to 2.50 Å, and lies 0.15 Å from a site of Al, which in the perfect crystal has 4 neighbours at a mean 2.46 Å. A site of Al, which in the perfect crystal has 4 neighbours at a mean 2.46 Å, is empty, with 4 As at 2.22 to 2.25 Å from its middle.", "nearest_atoms_Å": ["Ga 1.38 -1.38 0.05", "As -0.10 0.10 1.24", "As -2.68 2.68 1.25", "As -2.68 0.08 -1.35", "As -0.08 2.68 -1.34", "As 2.88 -2.88 1.37", "As 2.84 -0.03 -1.46", "As 0.03 -2.84 -1.46"]}, "Bader_charges_and_volumes_in_r²SCAN": "Ga +0.75 e and 16.8 Å³; the perfect host's Al +2.11 e and 7.2 Å³; the perfect host's As -2.11 e and 38.6 Å³", "elastic_dipole_eV": {"r²SCAN": [-4.0, -4.0, -4.0, 0.0, 0.0, 0.0], "HSE06": [-4.4, -4.4, -4.4, 0.0, 0.0, 0.0], "PBEsol": [-6.7, -6.7, -6.6, 0.1, -0.1, 0.1]}, "relaxation_volume_Å3": {"r²SCAN": -8.5, "HSE06": -9.3, "PBEsol": -14.8}, "relaxation_volume_with_the_Fermi_level_at_the_conduction_band_Å3": {"r²SCAN": 1.0, "HSE06": 1.0, "PBEsol": -3.6}}, "saddle": {"charge": -3, "net_spin_μB": 0, "structure_in_r²SCAN": {"point_group_within_0.04_Å": "m", "in_words": "One Ga lies between the sites, with 1 As at 2.33 Å and 2 As at 2.69 Å. A site of Al, which in the perfect crystal has 4 neighbours at a mean 2.46 Å, is empty, with 4 As at 2.27 to 2.41 Å from its middle. A site of Al, which in the perfect crystal has 4 neighbours at a mean 2.46 Å, is empty, with 3 As at 2.20 to 2.34 Å and 1 As at 3.07 Å from its middle. The host's other largest moves are As by 0.61 Å.", "nearest_atoms_Å": ["Ga 0.08 -0.08 -0.38", "As -2.71 2.72 1.49", "As 2.71 -2.71 1.48", "As 0.33 -0.33 1.92", "As -2.70 0.03 -1.20", "As -0.03 2.70 -1.20", "As 2.62 0.10 -1.25", "As -0.10 -2.62 -1.25"]}, "Bader_charges_and_volumes_in_r²SCAN": "Ga +0.79 e and 16.6 Å³", "elastic_dipole_eV": {"r²SCAN": [-6.3, -6.3, 0.6, -0.4, 0.4, 1.0], "HSE06": [-6.8, -6.8, 0.0, -0.3, 0.3, 1.0], "PBEsol": [-8.4, -8.4, -2.7, -0.4, 0.4, 0.9]}, "relaxation_volume_Å3": {"r²SCAN": -8.4, "HSE06": -9.6, "PBEsol": -14.5}, "relaxation_volume_with_the_Fermi_level_at_the_conduction_band_Å3": {"r²SCAN": 1.0, "HSE06": 0.7, "PBEsol": -3.3}}, "hop": {"largest_moves_between_its_ends": "Ga by (-2.7, 2.7, 0.0) Å", "barrier_eV": {"r²SCAN": 1.9, "HSE06": 1.9, "PBEsol": 1.67}, "migration_dipole_eV": {"r²SCAN": [-2.3, -2.3, 4.6, -0.4, 0.4, 1.0], "HSE06": [-2.4, -2.4, 4.4, -0.3, 0.3, 1.0], "PBEsol": [-1.8, -1.8, 3.9, -0.4, 0.4, 0.9]}, "migration_volume_Å3": {"r²SCAN": 0.0, "HSE06": -0.3, "PBEsol": 0.3}, "slopes_of_the_barrier": {"meV_per_%_of_biaxial_strain": {"(0 0 1)": {"r²SCAN": 89, "HSE06": 90, "PBEsol": 75}, "(0 1 0), (1 0 0)": {"r²SCAN": -45, "HSE06": -43, "PBEsol": -39}}, "meV_per_%_of_strain_under_uniaxial_stress": {"[1 1 0]": {"r²SCAN": 34, "HSE06": 33, "PBEsol": 27}, "[1 -1 0]": {"r²SCAN": 54, "HSE06": 54, "PBEsol": 46}, "[1 0 -1], [0 1 1]": {"r²SCAN": -18, "HSE06": -18, "PBEsol": -15}, "[0 1 -1], [1 0 1]": {"r²SCAN": -26, "HSE06": -24, "PBEsol": -23}}}, "classical_rates_with_an_assumed_prefactor_of_1e13_per_s": {"at_400_°C": {"log10_of_hops_per_s": {"r²SCAN": -1.2, "HSE06": -1.2, "PBEsol": 0.5}, "factor_at_1_GPa_of_pressure": {"r²SCAN": 1.0, "HSE06": 1.0, "PBEsol": 0.97}, "range_of_the_methods_in_decades": 1.7}}}, "agreement_of_the_methods": "Each of the defect's volumes and slopes has 3 methods. Of the 10 that aren't close to zero, they differ on the sign of 2 (the volume of the lowest form at the conduction band and the volume of the saddle at the conduction band), and their range is a median 18% of the largest size.", "series_in_r²SCAN": {"hydrostatic_pressure": {"volume_change_%": [-1.5, 0.0, 1.5], "pressure_GPa": [1.17, 0.0, -1.1], "lowest_form": {"mean_distance_from_Ga_to_its_4_nearest_As_Å": [2.462, 2.474, 2.486], "mean_distance_from_an_empty_site_of_Al_to_its_neighbours_Å": [2.208, 2.242, 2.277]}, "saddle": {"mean_distance_from_Ga_to_its_1_nearest_As_Å": [2.324, 2.333, 2.344], "mean_distance_from_an_empty_site_of_Al_to_its_neighbours_Å": [2.389, 2.415, 2.442]}, "barrier_eV": [1.901, 1.902, 1.901]}, "biaxial_strain_on_(0 0 1)_unless_another_is_named": {"strain_%": [-2.0, -1.0, 0.0, 1.0, 2.0], "stress_GPa": [-2.55, -1.23, 0.0, 1.15, 2.24], "volume_change_per_unit_strain": 1.05, "lowest_form": {"mean_distance_from_Ga_to_its_4_nearest_As_Å": [2.46, 2.467, 2.474, 2.481, 2.488], "mean_distance_from_an_empty_site_of_Al_to_its_neighbours_Å": [2.196, 2.218, 2.242, 2.268, 2.295]}, "saddle": {"plane": ["(0 0 1)", "(0 0 1)", null, "(0 1 0)", "(0 1 0)"], "mean_distance_from_Ga_to_its_1_nearest_As_Å": [2.328, 2.331, 2.333, 2.345, 2.356], "mean_distance_from_an_empty_site_of_Al_to_its_neighbours_Å": [2.38, 2.397, 2.415, 2.434, 2.455]}, "barrier_eV": [1.72, 1.812, 1.902, 1.845, 1.765]}, "uniaxial_stress_along_[1 1 0]_unless_another_is_named": {"strain_%": [-1.0, 0.0, 1.0], "stress_GPa": [-1.2, 0.0, 1.15], "volume_change_per_unit_strain": 0.52, "lowest_form": {"mean_distance_from_Ga_to_its_4_nearest_As_Å": [2.47, 2.474, 2.478], "mean_distance_from_an_empty_site_of_Al_to_its_neighbours_Å": [2.23, 2.242, 2.255]}, "saddle": {"direction": ["[1 -1 0]", null, "[0 1 -1]"], "mean_distance_from_Ga_to_its_1_nearest_As_Å": [2.333, 2.333, 2.339], "mean_distance_from_an_empty_site_of_Al_to_its_neighbours_Å": [2.404, 2.415, 2.425]}, "barrier_eV": [1.846, 1.902, 1.871]}}, "run_times": ["r²SCAN relaxation and search for lower states of the perfect supercell, in the DFT code (256 atoms): 180 s on 32 vCPUs (AMD EPYC).", "r²SCAN relaxation and search for lower states, in the DFT code (255 atoms): 345 s on 32 vCPUs (AMD EPYC 9755).", "r²SCAN relaxations and searches for lower states under strain of the perfect supercell, in the DFT code, 6 runs (256 atoms): 453 to 1,077 s each on 32 vCPUs (AMD EPYC, Intel Xeon).", "r²SCAN relaxations and searches for lower states under strain, in the DFT code (255 atoms): 2,736 s on 32 vCPUs (AMD EPYC 9755).", "r²SCAN saddle search and search for lower states, in the DFT code (255 atoms): 1,770 s on 32 vCPUs (AMD EPYC 9755).", "r²SCAN saddle searches and searches for lower states under strain, in the DFT code (255 atoms): 3,059 s on 32 vCPUs (AMD EPYC 9755).", "HSE06 relaxation and search for lower states of the perfect supercell, in the DFT code (256 atoms): 62 s on one H200.", "HSE06 relaxation and search for lower states, in the DFT code (255 atoms): 71 s on one H100.", "HSE06 saddle search and search for lower states, in the DFT code (255 atoms): 80 s on one H100.", "PBEsol relaxation and search for lower states of the perfect supercell, in the DFT code (256 atoms): 256 s on 16 vCPUs (AMD EPYC).", "PBEsol relaxation and search for lower states, in the DFT code (255 atoms): 506 s on 16 vCPUs (AMD EPYC 9755).", "PBEsol saddle search and search for lower states, in the DFT code (255 atoms): 723 s on 16 vCPUs (Intel Xeon 6975P-C)."]}